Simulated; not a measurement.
{"formula": "Rb2CrBr2Cl2", "space_group": "Cmce", "property": "magnetic ordering temperature, exchange couplings and magnons", "method": {"name": "r²SCAN+U+rVV10 (U = 1 eV on Cr) fit to collinear orders' energies, with a classical Monte Carlo", "program": "The DFT code and UppASD 6.0.2", "known_error": "On oxides and fluorides with a U it was mostly too low, and came within a quarter of the measured ordering temperature for 7 of 9 in our first test but only 1 of 11 in a second, where it gave 0.1 to 2 times the measured one, and it was far too high for a ferromagnetic iodide."}, "notes": ["These values belong to the calculated collinear order, which may well not be the real one, and another order would have others.", "The couplings are from the energies of collinear orders, with the relaxed crystal held. 14 runs were made, in cells of up to 28 atoms. The k-meshes have 12 to 36 points.", "The Curie–Weiss temperature is much rougher than an ordering temperature, and can have the wrong sign where couplings compete.", "A coupling's neighbours are the number of such pairs that an atom of its first site has, on average.", "With the same couplings, quantum spins S would have mean-field and Curie–Weiss temperatures (S + 1)/S times as large as these classical ones.", "With a U the couplings and magnons may still be too strong. Classical spins order too low, which can hide that in the temperature.", "The remaining notes are on the crystal's structure and ground state.", "In our tests on five chlorides and bromides, the gap in r²SCAN with a U was up to 1.5 eV too narrow.", "r²SCAN+U+rVV10 can choose the wrong magnetic order, or give one to a crystal that really has none."], "caution": "Some of these results are doubtful; see the notes after them.", "values": {"curie_temperature_K": 142, "mean_field_temperature_K": 334, "curie_weiss_temperature_K": 334, "model_keeps_the_order": true, "magnon_bandwidth_meV": 86, "mean_spins_with_what_they_induce_μB": {"Cr": 4.0}, "chief_couplings": [{"pair": "Cr–Cr", "distance_Å": 5.07, "neighbours": 4, "J_meV": 21.6}]}, "structure": {"cell": {"a": 16.485, "b": 7.174, "c": 7.173}, "sites": [["Rb", "8d", 0.3647, 0, 0], ["Cr", "4a", 0, 0, 0], ["Br", "8d", 0.1582, 0, 0], ["Cl", "8f", 0, 0.2352, 0.2352]], "relaxed_in": "r²SCAN+U+rVV10 (U = 1 eV on Cr)", "starting_structure": "a calculated one from the Materials Project"}, "ground_state": {"method": "r²SCAN+U+rVV10", "program": "dft", "energy_above_hull_meV_per_atom": 0, "magnetic_order": "ferromagnetic", "kind_of_order_is_decided_in_this_method": false}, "notes_on_the_results": {"notes": ["They are fitted to E = −Σ J e·e over pairs of unit vectors, so a positive J favours parallel spins. There are 5 couplings, out to 9.0 Å, which take in those of longer bonds. Of the couplings, 4 are too small to tell from none, and taken as none. The fit misses the energies by 1.7 meV per spin, where those energies span 89 meV per spin. So large a misfit could hide weak couplings that matter, so the results are rough.", "All of one atom's couplings add up to: Cr +86.3 meV.", "In the model this order is stable against every small turn, so no spiral, canting or other order lies lower.", "In one direction its order has next to no stiffness, since its layers or chains are hardly coupled or since couplings cancel, and a lone layer or chain of such spins never quite orders. So the Monte Carlo's figure is only an estimate: the temperature at which the order spreads across the finite sample that was simulated, or across one of its layers. Whether and where the real crystal orders would depend on its anisotropy and on quantum fluctuations, which are left out.", "The magnons are from linear spin-wave theory without anisotropy, and some spins twist almost freely, at least in one direction, so no stiffness is given for the long waves.", "The remaining notes are on the crystal's structure and ground state.", "An estimate puts this formula's other structure higher. It rests on a stored DFT result in the DFT code's r²SCAN+U, shifted by a fit to the scale of the DFT code's r²SCAN+U+rVV10. Only the shift depends on a structure that a learned potential relaxed.", "The magnetic order is undecided, since the lowest states are too close to rank with confidence.", "The gap depends on the order: in r²SCAN+U+rVV10 and on the same k-points, another state, with opposed spins and no net moment, has a gap that is 0.07 eV wider."]}, "run_times": {"this_property": ["r²SCAN+U+rVV10 single point, 13 runs (spin-polarised): from 11 s (28 atoms, 18 k-points) to 31 s (28 atoms, 16 k-points) on 16 vCPUs, summing to 4.6 min.", "r²SCAN+U+rVV10 single point (14 atoms, 36 k-points, spin-polarised): 26 s on 4 vCPUs (Intel Xeon).", "UppASD, classical Heisenberg Monte Carlo temperature scan with the model's ground state and spin waves (2 spins and 4 couplings per cell, supercells of some thousands of spins): 27 s on 16 vCPUs (AMD EPYC).", "Together these used 83 vCPU-minutes."]}}